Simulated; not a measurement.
{"formula": "AlN", "space_group": "P6_3mc", "property": "point defect", "of": {"defect": "Ag on Al's site"}, "method": {"name": "HSE06 supercell at one k-point, with the atoms relaxed from where r²SCAN left them after a search in PBEsol, and corrected for its size, with r²SCAN's changes of energy in a larger supercell of 156 atoms", "program": "VASP 6.6.1, with our DFT code for the band gap and the permittivities, and pydefect 0.10.1 for the correction", "known_error": "Twelve levels of V to Ni in five semiconductors, none an oxide or halide, lay 0.2 eV too near the valence band on average and up to 0.75; those tests had no larger supercell, no relaxation in the hybrid and no 4d or 5d guest. This method failed a later check on impurities of many sorts, though it would have passed without the cases in Ge. It missed 11 of 52 measured levels, and we allowed at most a fifth. With each missed one put at a band edge, it was off by 17% of the gap on average, and a guess of mid-gap by 24%. That leaves out 54 more, which it hadn't settled or hadn't been run for. Of the 33 in hosts other than Ge it missed 2, and was off by 9%, against that guess's 24%."}, "notes": ["Charges from +4 to −4 were calculated, in a supercell of 64 atoms whose images lie 9.6 Å apart. There, at one mean-value k-point, away from Γ, VASP relaxed 42 defect structures with PBEsol, and then, with r²SCAN, the best at each charge that the defect held. A relaxation stops, often at its first step in the second functional, once it is predicted to gain under 4 meV more in the first or 8 meV in the second, and that gain is counted. One that runs out of steps may have up to 50 meV left. The size correction (after Kumagai and Oba) uses a static permittivity of 7.7 to 9.1 by axis.", "VASP then relaxed the perfect cell and nine of the defect's structures in HSE06, on the same lattice. The perfect cell's atoms hardly moved. The valence-band top is the perfect cell's highest level, moved by r²SCAN's step from its k-point to the true top, and the gap of 5.6 eV is HSE06's by our DFT code.", "Where Ag has a partly filled d or f shell, its levels are less sure, since its starting structures and spins come from semilocal functionals, and a hybrid too can misplace such a shell.", "Each charge's spin was chosen at a k-point that splits degenerate levels, and in PBEsol unless another came close there, so a higher one may be the true one. Only the nearest neighbours are listed, so longer bonds may be left out.", "The remaining notes are on the crystal's structure and ground state.", "The gap in r²SCAN is typically 20 to 30% too narrow, by our tests."], "caution": "Some of these results are doubtful; see the notes after them.", "structure": {"cell": {"a": 3.107, "c": 4.979}, "sites": [["Al", "2b", "1/3", "2/3", 0], ["N", "2b", "1/3", "2/3", 0.3816]], "relaxed_in": "r²SCAN", "starting_structure": "a measured one from the Crystallography Open Database"}, "values": {"host_band_gap_eV": 5.6, "stable_charges": [1, 0, -1, -2], "transition_levels": [{"charges": "+1/0", "above_valence_band_eV": 1.03, "below_conduction_band_eV": 4.57}, {"charges": "0/-1", "above_valence_band_eV": 1.69, "below_conduction_band_eV": 3.91}, {"charges": "-1/-2", "above_valence_band_eV": 2.49, "below_conduction_band_eV": 3.11}], "capture_of_a_carrier": {"charge_before": -1, "captures": "electron", "zero_phonon_line_eV": 3.11, "relaxation_energy_eV": 0.6, "mean_phonon_energy_meV": 76, "huang_rhys_factor": 7.9, "classical_barrier_to_nonradiative_capture_eV": 2.6, "emission_peak_if_radiative_eV": 2.5, "emission_width_at_300_K_eV": 0.53}}, "ground_state": {"method": "r²SCAN", "program": "our DFT code", "energy_above_hull_meV_per_atom": 0, "magnetic_order": "none"}, "notes_on_the_results": {"notes": ["With r²SCAN, VASP also relaxed the states that are stable or nearly so in a larger supercell, of 156 atoms whose images lie 12.3 Å apart, and corrected them likewise. That changed their energies by −0.01 eV at +1, +0.04 eV at 0, −0.02 eV at −1 and −0.01 eV at −2. HSE06 wasn't run in that cell, and its energies at those charges are given the same changes.", "As the Fermi level rises through the gap, the defect's charge goes from +1 to 0, then −1, then −2. (+1/0) lies 1.03 eV above the valence-band top and 4.57 eV below the conduction-band bottom. (0/−1) lies 1.69 eV above the valence-band top and 3.91 eV below the conduction-band bottom. (−1/−2) lies 2.49 eV above the valence-band top and 3.11 eV below the conduction-band bottom.", "Counting from the valence-band top, the study from r²SCAN's energies, in the same gap, has (+1/0) at 1.28 eV; (0/−1) at 1.97 eV; (−1/−2) at 2.77 eV.", "At a charge of −2, it has 4 N at 2.23 Å, where Al had 4 N at 1.89 Å. At a charge of −1, with one unpaired electron and 69% of the atoms' spin on one Ag and one N, it has 4 N at 2.14 to 2.18 Å, where Al had 4 N at 1.89 Å. At a charge of 0, with two unpaired electrons and 82% of the atoms' spin on one Ag and three N, it has 4 N at 2.12 to 2.16 Å, where Al had 4 N at 1.89 Å. At a charge of +1, with three unpaired electrons and 85% of the atoms' spin on one Ag and four N, it has 4 N at 2.12 Å, where Al had 4 N at 1.89 Å.", "The defect's own relaxation in HSE06 gained 0.10 eV at +4, 0.07 eV at +3, 0.02 eV at +2, 0.00 eV at +1, 0.01 eV at 0, 0.01 eV at −1, 0.01 eV at −2, 0.01 eV at −3 and 0.01 eV at −4.", "At a charge of −1 the defect can capture an electron from the conduction-band bottom, which frees 3.11 eV. The atoms then move, by 1.7 amu^½ Å in mass-weighted distance, and give 0.60 eV to phonons, so the emission peaks at 2.50 eV. Of that relaxation, 0.24 eV is the correction for the cell's size, mostly for the ions' polarisation beyond it. The motion and its forces are only those within the cell. By the forces that set off that motion, the phonons' mean energy is 76 meV, and so the Huang–Rhys factor is 7.9. That makes the band 0.50 eV wide at half its height in the cold, and 0.53 eV at 300 K. The two states' parabolas cross 2.6 eV up, which is the classical barrier to capture without light. Any error in HSE06's gap passes into these energies. Stiff modes rule the phonons' mean energy, so the Huang–Rhys factor is a lower bound. This isn't the light of a transition within Ag's own d or f shells, which wasn't calculated. In our one test, HSE06 put the emission of C in GaN 0.6 eV too low.", "HSE06 often makes so wide a gap too narrow, by a few tenths of an eV or, in the widest, by over 2 eV, so levels may lie further from one edge or both than is given, and one just inside the true gap may be missed.", "The functionals r²SCAN, HSE06 and DD-RSH-CAM agree that this defect can turn positive (a donor level) or negative (an acceptor level), but not on its charges: in r²SCAN and HSE06 it is stable at a charge of +1, 0, −1 and −2; in DD-RSH-CAM at +4, +1, 0, −1 and −2. A level counts here however deep it is, and needn't dope the crystal. Of the levels that can be compared, (+1/0) differs most: r²SCAN, HSE06 and DD-RSH-CAM put it 23%, 18% and 27% of the way up their gaps, and differ by 9% of the gap. These results aren't independent: each hybrid starts from r²SCAN's structures and spins and tries no other charge, and r²SCAN takes HSE06's band edges.", "Across a series of dopants on Al's site in this crystal, r²SCAN, HSE06 and DD-RSH-CAM mostly agree on the trend of the levels that all three give as values. Among 11 dopants, 52 pairs of those levels have the same charges and lie at least 5% of the gap apart in some functional, and all three put 49 of these pairs in the same order. That leaves out any level that one of them doesn't settle, on which they may agree less. On whether a dopant can turn positive, negative, both or neither anywhere in the gap, they agree for 10 of the 13 whose stable charges all three give.", "The remaining notes are on the crystal's structure and ground state.", "Only estimates put some other structures of this formula higher, so one may still be lower. They rest partly on a stored DFT result in our DFT code's r²SCAN, and partly on structures that a learned potential relaxed, and DFT didn't."]}, "run_times": {"this_property": ["Our DFT code, r²SCAN single point (4 atoms, 320 k-points): 4 s on 4 vCPUs (AMD EPYC).", "Our DFT code, HSE06 single point (4 atoms, 144 k-points): 3 s on 16 vCPUs (AMD EPYC).", "Our DFT code, r²SCAN single point with band energies (4 atoms, 600 k-points, bands at 4 k-points): 4 s on 4 vCPUs (AMD EPYC).", "Our DFT code, r²SCAN DFPT Γ-point phonons, permittivity and Born charges with their ground state (4 atoms, 320 k-points, further k-points of its own for the field's response): 8 s on 4 vCPUs (Intel Xeon).", "pydefect, finite-size charge corrections, 56 runs: 1 to 4 s each on 4 vCPUs (AMD EPYC), summing to 2.4 min.", "Its runs, timed or not, include those on the perfect crystal, and the semilocal search for the defect's structures."]}}